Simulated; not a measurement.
{"formula": "YNiC2", "space_group": "Amm2", "property": "electron–phonon coupling and superconductivity", "method": {"name": "Harmonic phonons and their coupling to the electrons by linear response in r²SCAN, without spin–orbit coupling, and then the isotropic Eliashberg equations, with an assumed μ* of 0.13, the conventional value (arXiv:cond-mat/9604124), which we take at the phonons' root mean square energy", "program": "dft", "known_error": "In our tests on 39 superconductors it gave 0.3 to 5.5 times the measured transition temperature, and typically 1.3 times, on 20 its λ was typically 1.5 times the value inferred from experiment, and a few metals that hardly superconduct, or don't, got transitions of up to 12 K."}, "notes": ["The mesh of phonons stands for a supercell 11 Å wide. The electrons' smearing of 0.4 eV, with which the phonons were calculated, can hide a weak charge-density wave. For the sums over the Fermi surface, the phonons and their coupling were interpolated onto a much denser mesh.", "In our test, V and two compounds of Ni got three to five times their measured transitions, and other crystals that are rich in V, Cr or Ni may too.", "Our own script gets the gap at 0 K, which is Δ and not 2Δ, from the isotropic transition by Mitrović's fit, the coherence length from that gap, and the penetration depth from λ and the plasma energy, as means over directions for a crystal without defects."], "values": {"electron_phonon_coupling_lambda": 0.52, "lambda_by_the_element_that_moves": {"Y": 0.15, "Ni": 0.15, "C": 0.22}, "three_lowest_branches_share_of_lambda_percent": 47, "most_strongly_coupled_share_of_the_zone_that_gives_half_of_lambda_percent": 15, "superconducting_temperature_K": 2.1, "superconducting_temperature_at_other_mu_star_K": {"0.10": 3.4, "0.16": 1.2}, "superconducting_temperature_anisotropic_K": 2.1, "superconducting_temperature_by_mcmillans_formula_K": 2.6, "superconducting_temperature_by_allen_and_dynes_formula_K": 2.7, "superconducting_gap_meV": 0.32, "gap_spread_percent": 40, "london_penetration_depth_nm": 76, "coherence_length_nm": 180, "sommerfeld_coefficient_with_phonon_enhancement_mJ_per_K2_per_mol_of_formula_units": 3.8, "states_of_both_spins_at_fermi_level_per_eV_per_atom": 0.26, "plasma_energy_eV": 3.2, "root_mean_square_fermi_speed_1e6_m_per_s": 0.42, "coupling_weighted_logarithmic_mean_phonon_energy_meV": 25, "coupling_weighted_root_mean_square_phonon_energy_meV": 43, "lambda_times_mean_square_phonon_energy_meV2": 980, "phonon_energy_below_which_half_of_lambda_lies_meV": 23, "highest_phonon_energy_meV": 170}, "structure": {"cell": {"a": 3.613, "b": 4.484, "c": 5.979}, "sites": [["Y", "2a", 0, 0, 0], ["Ni", "2b", 0.5, 0, 0.3902], ["C", "4e", 0.5, 0.1524, 0.7001]], "relaxed_in": "r²SCAN", "starting_structure": "a calculated one from the Materials Project"}, "ground_state": {"method": "r²SCAN", "program": "dft", "energy_above_hull_meV_per_atom": 0, "magnetic_order": "none"}, "notes_on_the_results": {"notes": ["The anisotropic transition temperature is from equations that let the gap vary over the Fermi surface, and follow the density of states away from the Fermi level. At a quarter of that temperature, the middle 90% of the states at the Fermi level have gaps of 0.25 to 0.38 meV, a spread of 40% of their mean.", "With an eighth of the points on the mesh for the Fermi surface, λ comes out 1% lower, and the transition within 0.1 K. The full mesh's density of states is within 3% of the converged one. The phonons' own mesh wasn't refined. At q = (0, 0, 1), q = (0, 0.5, 0.5), q = (0.5, 0, 1) and q = (0.5, 0.5, 0.5) in the reciprocal axes of the cell that is given, where a distortion would double the primitive cell, the phonons are merely interpolated, so an instability there could be missed."]}, "run_times": {"this_property": ["r²SCAN single point (4 atoms, 180 k-points): 3 s on 4 vCPUs (AMD EPYC 9R45).", "r²SCAN relaxation, 2 runs (4 atoms): 18 s (800 k-points, 4 steps) and 37 s (4,050 k-points, 2 steps) on 4 vCPUs (Intel Xeon).", "r²SCAN DFPT electron–phonon coupling with its ground state, Boltzmann resistivity and Eliashberg equations (4 atoms, 972 k-points, 36-point q-mesh, 18,432-point fine k- and q-mesh): 11 min on 60 vCPUs (Intel Xeon).", "Together these used 11 vCPU-hours."]}}